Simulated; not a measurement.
{"formula": "IrPt2Al3", "space_group": "P4/mmm", "property": "orbital make-up of the electronic states", "method": {"name": "r²SCAN, with Löwdin's projections of the states", "program": "our DFT code", "known_error": "In our tests on 61 crystals, our DFT code and VASP agreed within 0.05 eV on a centre and 1 point on a share nine times in ten, but another choice of orbitals often changes a share by 10 to 60% of itself, and typically moves a centre by 0.1 eV, or by 0.3 for an early metal's d and 0.7 for a metal's p."}, "notes": ["Our DFT code projects the states on free atoms' orbitals, made orthogonal by Löwdin's method, and our own script averages over energy, so counts and shares are approximate.", "A shell's centre is the mean energy of the middle 80% of its filled states, over all its element's atoms, and its marks are the means around their 10% and 90% points. Its count includes its share of the bonds, so a formally empty shell has one too.", "Energies are from the Fermi level, and states are counted down to −12 eV, or −17 for Al 3p. A shell may have gaps between its marks, so its centre is a mean and needn't be a level. Weight in a distant band can pull a mark far out, and the centre too.", "Densities of states are of both spins, and are converged to about 5%, except beside narrow peaks and in dips. Those at the Fermi level are averaged over about 0.1 eV, so beside a steep edge they take in its tail.", "The rest of the states lies in shells that aren't named, such as most elements' outer s, or in no orbital, as between the atoms. Most metals' empty p shells aren't projected on, so their neighbours' counts and shares take in part of that weight.", "These states are calculated without spin–orbit coupling, which would split Ir 5d and Pt 5d."], "values": {"filled_shells": {"Ir 5d": {"electrons_per_atom": 8.2, "centre_eV": -3.8, "lower_mark_eV": -6.6, "upper_mark_eV": -1.8}, "Pt 5d": {"electrons_per_atom": 9.1, "centre_eV": -4.57, "lower_mark_eV": -6.9, "upper_mark_eV": -2.4}, "Al 3p": {"electrons_per_atom": 2.2, "centre_eV": -5.41, "lower_mark_eV": -9.3, "upper_mark_eV": -1.5}}, "states_at_the_fermi_level_per_eV_per_atom": 0.3, "mean_states_per_eV_per_atom_in_ranges_from_the_fermi_level": {"−1.5 to 0 eV": 0.25, "−0.3 to 0 eV": 0.34, "0 to 0.3 eV": 0.31, "0 to 1.5 eV": 0.31}, "shares_at_the_fermi_level_percent": {"Pt 5d": 39, "Al 3p": 33, "Ir 5d": 11, "the rest": 17}, "states_at_the_fermi_level_per_eV_per_atom_of_its_element": {"Ir 5d": 0.21, "Pt 5d": 0.36, "Al 3p": 0.2}}, "structure": {"cell": {"a": 2.902, "c": 10.049}, "sites": [["Ir", "1a", 0, 0, 0], ["Pt", "2g", 0, 0, 0.3303], ["Al", "1d", 0.5, 0.5, 0.5], ["Al", "2h", 0.5, 0.5, 0.1583]], "relaxed_in": "r²SCAN", "starting_structure": "a calculated one from the Alexandria database"}, "ground_state": {"method": "r²SCAN", "program": "our DFT code", "energy_above_hull_meV_per_atom": 87, "magnetic_order": "none"}, "notes_on_the_results": {"notes": ["Within 1.5 eV of the Fermi level the density of states, per eV and atom and averaged over about 0.1 eV, is highest (0.42) at +0.75 eV. Within 1.5 eV of the Fermi level it is lowest (0.18) at −0.60 eV."]}, "run_times": {"this_property": ["Our DFT code, r²SCAN single point with density of states (6 atoms, 576 k-points, 3,703-point k-mesh for the density of states): 23 s on 4 vCPUs (AMD EPYC)."]}}